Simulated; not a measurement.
{"formula": "RbHg3Cl7", "space_group": "C2/m", "property": "spin–orbit splittings at the band edges", "method": {"name": "r²SCAN with spin–orbit coupling", "program": "dft", "known_error": "In our tests on 11 semiconductors with no atom heavier than tellurium, r²SCAN's split-off energies were typically 5% under the measured ones (in Carrier and Wei, arXiv:cond-mat/0403409), while its gaps are usually too narrow, and its spin splittings have had only one test against measurement (Sakano et al., arXiv:1205.3005)."}, "notes": ["The bands, and so the gap, were made self-consistent with spin–orbit coupling, with no atom moved.", "The crystal has an inversion, which with time reversal keeps every level twofold, so no band's spins are split.", "Coordinates of k are in the reciprocal axes of the conventional cell.", "The remaining notes are on the crystal's structure and ground state.", "The gap of a halide in r²SCAN+rVV10 is typically 25 to 35% too narrow, by our tests."], "values": {"r²SCAN_gap_without_the_coupling_eV": 2.65, "r²SCAN_gap_with_the_coupling_eV": 2.63, "valence_top_at": "near k = (0.39, 0.64, −0.15)", "conduction_bottom_at": "Γ", "valence_spin_splitting_meV": 0, "valence_spin_splitting_coefficient_α_eV_Å": 0, "conduction_spin_splitting_meV": 0, "conduction_spin_splitting_coefficient_α_eV_Å": 0}, "structure": {"cell": {"a": 8.682, "b": 10.779, "c": 6.401, "beta": 96.56}, "sites": [["Rb", "2a", 0, 0, 0], ["Hg", "2b", 0, 0.5, 0], ["Hg", "4h", 0, 0.2619, 0.5], ["Cl", "2c", 0, 0, 0.5], ["Cl", "4i", 0.3475, 0, 0.2788], ["Cl", "8j", 0.1612, 0.282, 0.2255]], "relaxed_in": "r²SCAN+rVV10", "starting_structure": "a calculated one from the Alexandria database"}, "ground_state": {"method": "r²SCAN+rVV10", "program": "dft", "energy_above_hull_meV_per_atom": 23, "magnetic_order": "none"}, "notes_on_the_results": {"notes": ["Without the coupling, neither edge is a threefold level that lies clear of the other bands, so no split-off energy is given."]}, "run_times": {"this_property": ["r²SCAN single point, 2 runs (11 atoms): 6 s (36 k-points) and 15 s (144 k-points) on 4 vCPUs (AMD EPYC).", "r²SCAN single point with band energies (11 atoms, 36 k-points, bands at 76 k-points): 7 s on 16 vCPUs (AMD EPYC).", "r²SCAN single point with band energies, 2 runs (11 atoms, 36 k-points): 9 s (bands at 15 k-points) and 12 s (bands at 34 k-points) on 4 vCPUs (AMD EPYC).", "r²SCAN+SOC single point with band energies (11 atoms, 36 k-points, with a search for the band edges over many further k-points): 13 s on 16 vCPUs (AMD EPYC).", "Together these used 8.1 vCPU-minutes."]}}